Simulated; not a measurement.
{"formula": "In3Se4", "space_group": "R-3m", "property": "phonon spectrum", "method": {"name": "harmonic phonons by finite displacements in r²SCAN+rVV10", "program": "The DFT code for the forces and phonopy 4.13 for the interpolation, with our own scripts for the force constants and sums", "known_error": "In our tests on crystals that r²SCAN makes metals without moments, the entropy at 298 K was typically 2% from the measured one and at worst 13% too low (13 crystals), the highest optical frequency at Γ, without any longitudinal shift, typically 4% and at worst 14% (14), and the zone's boundary wasn't tested."}, "notes": ["The force constants are from frozen waves at 4 distinct wavevectors, on a superlattice that is at least 7 Å across. The softest waves were calculated again with more k-points.", "The electrons are smeared by 0.15 eV, which weakens any anomaly that comes from the Fermi surface.", "The sums over the modes are given whether or not the crystal survives to each temperature, and leave out anharmonicity, thermal expansion and the electrons' part.", "The k-points can move a metal's low modes far: in our tests a denser mesh raised one by half in one metal, and made a large imaginary one real in another.", "An instability that the Fermi surface causes between the calculated wavevectors could be missed, as could a weak one to a uniform strain.", "The Debye temperature is that of a Debye spectrum with the same mean frequency, and can lie far from the usual one, which rests on the sound waves.", "The dispersion's lines are in the reciprocal axes of the conventional cell, and run from Γ up to the wave that doubles the primitive cell. A point with * is interpolated, which is least sure for the lowest branches, and can make a real mode imaginary. On a superlattice under 10 Å across, a low mode with * can be off by half or more, as one was in our test of HfVGe.", "Wavevectors q are in the reciprocal axes of the conventional cell."], "caution": "Some of these results are doubtful; see the notes after them.", "values": {"has_imaginary_modes": false, "highest_frequency_cm-1": 202, "optical_frequencies_at_gamma_cm-1": [33, 33, 37, 37, 68, 105, 105, 106, 109, 109, 143, 151, 170, 170, 174, 174, 192, 201], "frequencies_at_zone_boundary_cm-1": {"q = (0, 0, 3/2)": [13, 13, 25, 28, 28, 39, 39, 58, 105, 105, 109, 109, 111, 140, 156, 170, 170, 174, 174, 190, 202], "q = (1/2, 0, 1/2)": [50, 50, 56, 58, 67, 75, 85, 85, 114, 114, 126, 130, 138, 148, 164, 177, 180, 188, 188, 193, 195], "q = (0, 1/2, 1)": [51, 54, 54, 56, 67, 74, 83, 85, 114, 114, 126, 131, 137, 148, 164, 177, 180, 187, 188, 193, 195]}, "dispersion_cm-1": {"(ζ, 0, 0)": {"ζ = 0": [0, 0, 0, 33, 33, 37, 37, 68, 105, 105, 106, 109, 109, 143, 151, 170, 170, 174, 174, 192, 201], "ζ = 3/8*": [47, 48, 53, 55, 64, 72, 85, 92, 111, 112, 124, 128, 134, 146, 159, 176, 179, 182, 185, 193, 195], "ζ = 3/4*": [39, 40, 45, 45, 57, 69, 81, 89, 99, 107, 119, 119, 133, 145, 148, 174, 177, 182, 182, 187, 191], "ζ = 9/8*": [23, 23, 35, 37, 46, 51, 57, 66, 102, 104, 110, 113, 120, 141, 152, 171, 174, 175, 178, 187, 197], "ζ = 3/2": [51, 54, 54, 56, 67, 74, 83, 85, 114, 114, 126, 131, 137, 148, 164, 177, 180, 187, 188, 193, 195]}, "(ζ, ζ, 0)": {"ζ = 0": [0, 0, 0, 33, 33, 37, 37, 68, 105, 105, 106, 109, 109, 143, 151, 170, 170, 174, 174, 192, 201], "ζ = 1/6*": [42, 46, 53, 55, 59, 76, 83, 92, 93, 115, 117, 121, 138, 144, 148, 177, 178, 181, 182, 187, 190], "ζ = 1/4*": [46, 49, 57, 70, 79, 82, 85, 93, 104, 120, 126, 128, 142, 150, 154, 179, 181, 187, 187, 189, 190], "ζ = 1/3*": [44, 44, 56, 66, 87, 90, 90, 101, 102, 124, 129, 129, 147, 153, 153, 178, 181, 186, 186, 191, 191], "ζ = 1/2": [51, 54, 54, 56, 67, 74, 83, 85, 114, 114, 126, 131, 137, 148, 164, 177, 180, 187, 188, 193, 195]}, "(0, 0, ζ)": {"ζ = 0": [0, 0, 0, 33, 33, 37, 37, 68, 105, 105, 106, 109, 109, 143, 151, 170, 170, 174, 174, 192, 201], "ζ = 3/8*": [5, 5, 9, 32, 32, 37, 37, 66, 105, 105, 107, 109, 109, 143, 152, 170, 170, 174, 174, 191, 201], "ζ = 3/4*": [9, 9, 17, 30, 30, 38, 38, 63, 105, 105, 109, 109, 109, 141, 154, 170, 170, 174, 174, 191, 201], "ζ = 9/8*": [12, 12, 23, 28, 28, 39, 39, 60, 105, 105, 109, 109, 110, 140, 155, 170, 170, 174, 174, 190, 202], "ζ = 3/2": [13, 13, 25, 28, 28, 39, 39, 58, 105, 105, 109, 109, 111, 140, 156, 170, 170, 174, 174, 190, 202]}}, "density_of_states": {"bin_width_cm-1": 20, "percent_of_modes": [0, 3, 16, 9, 10, 10, 11, 10, 9, 20, 0]}, "mean_frequency_cm-1": 119, "mean_frequency_by_element_cm-1": {"In": 104, "Se": 130}, "debye_temperature_of_the_mean_frequency_K": 229, "widest_gap_cm-1": 6, "branch_groups": [{"branches": 15, "range_cm-1": [0, 164], "kinetic_energy_percent": {"Se": 54, "In": 46}}, {"branches": 6, "range_cm-1": [170, 202], "kinetic_energy_percent": {"Se": 65, "In": 35}}], "zero_point_energy_meV_per_atom": 22.2, "vibrational_free_energy_meV_per_atom": {"50 K": 21, "100 K": 14, "200 K": -12, "298 K": -51, "600 K": -212, "1000 K": -487}, "vibrational_entropy_J_per_K_mol_atoms": {"50 K": 7.0, "100 K": 17.7, "200 K": 32.7, "298 K": 42.1, "600 K": 59.3, "1000 K": 72.0}, "isochoric_heat_capacity_J_per_K_mol_atoms": {"50 K": 11.3, "100 K": 19.2, "200 K": 23.2, "298 K": 24.1, "600 K": 24.7, "1000 K": 24.9}, "isochoric_specific_heat_at_298_K_J_per_g_K": 0.256, "mean_on_site_force_constant_N_per_m": {"In": 93, "Se": 90}, "rms_displacement_along_one_axis_at_298_K_Å": {"In": 0.122, "Se": 0.114}, "rms_displacement_along_one_axis_at_0_K_Å": {"In": 0.044, "Se": 0.045}, "rms_displacement_by_axis_at_298_K_Å": {"In": {"c": 0.134, "perpendicular to c": 0.115}, "Se": {"c": 0.113, "perpendicular to c": 0.114}}}, "structure": {"cell": {"a": 3.997, "c": 38.235}, "sites": [["In", "3a", 0, 0, 0], ["In", "6c", 0, 0, 0.4264], ["Se", "6c", 0, 0, 0.1271], ["Se", "6c", 0, 0, 0.2906]], "relaxed_in": "r²SCAN+rVV10", "starting_structure": "a calculated one from the Materials Cloud three-dimensional crystals database, as copied in the data set Massive Atomic Diversity"}, "ground_state": {"method": "r²SCAN+rVV10", "program": "dft", "energy_above_hull_meV_per_atom": 11, "magnetic_order": "none"}, "notes_on_the_results": {"notes": ["The zone's boundary is listed only where a wave doubles the cell. The softest mode there has 51% of its kinetic energy on Se and 49% on In, and moves the atoms mostly perpendicular to c.", "The displacements are rough, since they rest on long waves that slide layers, chains or molecules past one another."]}, "run_times": {"this_property": ["r²SCAN+rVV10 single point (7 atoms, 784 k-points): 28 s on 4 vCPUs (AMD EPYC).", "r²SCAN+rVV10 single point, 33 runs: from 23 s (7 atoms, 2,048 k-points) to 7.0 min (14 atoms, 1,024 k-points) on 16 vCPUs, summing to 49 min.", "phonopy, phonon spectrum and thermal properties from given force constants (7 atoms): 2 s on 4 vCPUs (AMD EPYC).", "phonopy, phonon density of states from given force constants (7 atoms): 2 s on 4 vCPUs (AMD EPYC).", "phonopy, phonon dispersion from given force constants (7 atoms): 2 s on 4 vCPUs (AMD EPYC).", "Together these used 13 vCPU-hours."]}}